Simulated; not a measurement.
{"formula": "Mg8Ru", "space_group": "I4/mmm", "property": "relaxed structure and formation energy", "method": {"name": "r²SCAN", "program": "dft", "known_error": "On alloys and other crystals with few anions or none in our tests, it missed measured formation enthalpies by 0.05 eV per atom and volumes by 1.5% on average. Its competing phases and elements may have used any of our builds. Put on one zero, their energies agreed within 0.13 meV per atom in nine of ten, but about one magnetic run in fifty ended in another state."}, "notes": ["The hull is built from a list of measured and predicted phases of these elements, in the same method. Most of those were relaxed by a learned potential and then loosely by DFT, which in a few left the potential's cell as it was.", "In our tests the cohesive energies of 22 transition metals missed by 0.4 eV per atom on average, and a compound carries its elements' errors in proportion.", "The states at the Fermi level are averaged over about 0.1 eV.", "A label such as Mg1 counts that element's sites, in the structure's order.", "The formation energy is relative to hcp Mg and hcp Ru.", "Our list of phases has no other structure of this formula, so none was compared."], "caution": "Some of these results are doubtful; see the notes after them.", "structure": {"cell": {"a": 10.185, "c": 3.505}, "sites": [["Mg", "8h", 0.3522, 0.3522, 0], ["Mg", "8i", 0.3293, 0, 0], ["Ru", "2a", 0, 0, 0]], "relaxed_in": "r²SCAN", "before_relaxation": {"source": "a calculated one from the Alexandria database", "space_group": "I4/mmm", "cell": {"a": 9.271, "c": 4.253}, "sites": [["Mg", "8h", 0.3458, 0.3458, 0], ["Mg", "8i", 0.3224, 0, 0], ["Ru", "2a", 0, 0, 0]]}}, "values": {"formation_energy_eV_per_atom": 0.009, "energy_above_hull_meV_per_atom": 47, "cohesive_energy_eV_per_atom": 2.21, "band_gap_eV": 0.0, "states_at_fermi_level_per_eV_per_atom": 0.29, "unenhanced_sommerfeld_coefficient_mJ_per_K2_per_mol_of_atoms": 0.68, "density_g_per_cm3": 2.7, "volume_Å3_per_atom": 20.2, "magnetic_order": "none", "dimensions_of_bonding": 3, "is_polar": false, "nearest_neighbours_Å": {"Mg–Ru": 2.76, "Mg–Mg": 2.96}, "neighbours": {"Mg1": "2 Ru at 2.76 Å and 12 Mg (6 at 2.96 to 3.01 and 6 at 3.43 to 3.59 Å)", "Mg2": "13 Mg (8 at 2.96 to 3.02 and 5 at 3.48 to 3.59 Å) and 1 Ru at 3.35 Å", "Ru": "12 Mg (8 at 2.76 and 4 at 3.35 Å)"}, "shortest_distances_of_other_pairs_Å": {"Ru–Ru": 3.5}, "lowest_mixture_of_other_formulas": [{"formula": "Mg", "share_of_atoms": 0.722}, {"formula": "Mg3Ru2", "space_group": "P4_132", "share_of_atoms": 0.278, "formation_energy_eV_per_atom": -0.138, "structure_is_from": "the Materials Project"}], "energy_above_that_mixture_meV_per_atom": 47}, "notes_on_the_results": {"notes": ["DFT reaches this structure both by itself and after a learned potential has taken the relaxation's first steps. No distortion of lower symmetry was looked for, except any that an order of spins or orbitals brings, so the crystal may be unstable against one.", "The crystal's relaxation moved far from the starting structure.", "The relaxed crystal is itself among the listed phases, one from Alexandria.", "No lower state came from starting with parallel or opposed spins.", "Its electrons could fill whole bands, but these overlap the next by at least 1.55 eV."]}, "run_times": {"relaxation_and_ground_state": ["The learned potential PET-MAD, first guess at the structure, which DFT may not use (9 atoms): 10 s on 4 vCPUs (Intel Xeon).", "r²SCAN single point, 8 runs: from 5 s (9 atoms, 180 k-points, light settings) to 13 s (9 atoms, 648 k-points) on 4 vCPUs (Intel Xeon), summing to 64 s.", "r²SCAN single point, 2 runs (18 atoms, 96 k-points, spin-polarised, light settings): 9 to 16 s each on 16 vCPUs (Intel Xeon).", "r²SCAN relaxation, 2 runs (9 atoms): 10 s (375 k-points, 5 steps) and 13 s (648 k-points, 7 steps) on 16 vCPUs (Intel Xeon).", "r²SCAN relaxation, 3 runs (9 atoms, 81 k-points): from 4 s (2 steps) to 36 s (spin-polarised, 10 steps) on 4 vCPUs (Intel Xeon), summing to 61 s.", "r²SCAN single point with band energies (9 atoms, 375 k-points, bands at 134 k-points): 7 s on 16 vCPUs (Intel Xeon).", "Together these used 24 vCPU-minutes."]}}